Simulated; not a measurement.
{"formula": "PbInBr2Cl", "space_group": "Cmcm", "property": "spin–orbit splittings at the band edges", "method": {"name": "r²SCAN with spin–orbit coupling", "program": "dft", "known_error": "In our tests on 11 semiconductors with no atom heavier than tellurium, r²SCAN's split-off energies were typically 5% under the measured ones (in Carrier and Wei, arXiv:cond-mat/0403409), while its gaps are usually too narrow, and its spin splittings have had only one test against measurement (Sakano et al., arXiv:1205.3005)."}, "notes": ["The bands, and so the gap, were made self-consistent with spin–orbit coupling, with no atom moved.", "The crystal has an inversion, which with time reversal keeps every level twofold, so no band's spins are split.", "Coordinates of k are in the reciprocal axes of the conventional cell.", "The remaining notes are on the crystal's structure and ground state.", "Without spin–orbit coupling, the gap in r²SCAN+rVV10 of a halide of Tl or Pb is typically about 10% too narrow.", "With spin–orbit coupling a gap in r²SCAN+rVV10 is usually too narrow, so it needn't be nearer the real one than the gap without."], "values": {"r²SCAN_gap_without_the_coupling_eV": 2.43, "r²SCAN_gap_with_the_coupling_eV": 1.94, "valence_top_at": "zone-boundary point k = (0, 1, 0)", "conduction_bottom_at": "zone-boundary point k = (0, 1, 0)", "valence_spin_splitting_meV": 0, "valence_spin_splitting_coefficient_α_eV_Å": 0, "conduction_spin_splitting_meV": 0, "conduction_spin_splitting_coefficient_α_eV_Å": 0}, "structure": {"cell": {"a": 4.394, "b": 13.906, "c": 10.608}, "sites": [["Pb", "4a", 0, 0, 0], ["In", "4c", 0, 0.2621, 0.25], ["Br", "8f", 0, 0.3567, 0.5573], ["Cl", "4c", 0, 0.9203, 0.25]], "relaxed_in": "r²SCAN+rVV10", "starting_structure": "a calculated one from the Alexandria database"}, "ground_state": {"method": "r²SCAN+rVV10", "program": "dft", "energy_above_hull_meV_per_atom": 39, "magnetic_order": "none"}, "notes_on_the_results": {"notes": ["Without the coupling, neither edge is a threefold level that lies clear of the other bands, so no split-off energy is given."]}, "run_times": {"this_property": ["r²SCAN single point, 2 runs (10 atoms): 6 s (48 k-points) and 9 s (144 k-points) on 4 vCPUs (AMD EPYC).", "r²SCAN single point with band energies, 3 runs (10 atoms, 48 k-points): from 7 s (bands at 7 k-points) to 13 s (bands at 52 k-points) on 4 vCPUs (AMD EPYC), summing to 29 s.", "r²SCAN+SOC single point with band energies (10 atoms, 48 k-points, with a search for the band edges over many further k-points): 9 s on 16 vCPUs (AMD EPYC).", "Together these used 5.3 vCPU-minutes."]}}